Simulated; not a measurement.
{"formula": "CdSe", "space_group": "F-43m", "property": "relaxed structure and ground state", "method": {"name": "B3LYP", "program": "dft", "in_general": "The crystal is relaxed with density functional theory in a plane-wave PAW code, using B3LYP, a hybrid functional that was fitted to molecules, with a fifth of exact exchange, with spin. DFT starts from a learned potential's guess (PET-MAD or PET-OMat) where that lies near the starting structure, and from the starting structure too where the guess goes far. A few collinear magnetic orders are tried wherever a moment survives, and the relaxation keeps the starting symmetry unless such an order lowers it. All this is at 0 K, for perfectly ordered crystals, without zero-point energy, spin–orbit coupling, a Hubbard U or long-range dispersion forces. Here r²SCAN relaxes each crystal first and searches its magnetic orders. B3LYP then relaxes it again on a coarser k-mesh, and its energy is corrected to the usual mesh by the change that r²SCAN shows between the two. In HSE06, where we tested it, that leaves an error of about 2 meV per atom in an insulator, and up to 20 in a metal. Where both functionals give a crystal no moments and a gap of over 0.15 eV, and r²SCAN shows that the coarser mesh displaces its structure, that is corrected in the same way."}, "structure": {"cell": {"a": 6.237}, "sites": [["Cd", "4a", 0, 0, 0], ["Se", "4c", 0.25, 0.25, 0.25]], "relaxed_in": "B3LYP", "starting_structure": "a calculated one from the Materials Project", "before_relaxation": {"space_group": "F-43m", "cell": {"a": 6.141}, "sites": [["Cd", "4a", 0, 0, 0], ["Se", "4c", 0.25, 0.25, 0.25]]}}, "values": {"volume_Å3_per_atom": 30.32, "density_g_per_cm3": 5.24, "formation_energy_eV_per_atom": -0.809, "band_gap_eV": 1.54, "least_direct_gap_eV": 1.54, "magnetic_order": "none"}, "notes_on_the_results": {"notes": ["Relaxed CdSe: space group F-43m, 2 atoms in the primitive cell, 30.32 Å³ per atom, 5.24 g/cm³", "Neighbours: Cd has 4 Se at 2.70 Å [CdSe₄ tetrahedron]. Se has 4 Cd at 2.70 Å.", "Formation energy: −0.809 eV per atom, from hcp Cd (space group P6_3/mmc) and trigonal Se (space group P3_121).", "Magnetism: no moments.", "r²SCAN had relaxed the crystal to 28.86 Å³ per atom.", "Band gap (B3LYP): 1.54 eV, direct, at Γ. On this structure r²SCAN's gap is 0.93 eV, and direct."]}, "run_times": {"this_calculation": ["r²SCAN single point, 4 runs (2 atoms): from 4 s (5×5×5 k-mesh) to 15 s (6×6×6 k-mesh, spin-polarised) on 4 vCPUs, summing to 30 s.", "r²SCAN relaxation (2 atoms, 6×6×6 k-mesh, 3 steps): 5 s on 4 vCPUs (Intel Xeon).", "B3LYP relaxation (2 atoms, 5×5×5 k-mesh, 4 steps): 9 s on 16 vCPUs (AMD EPYC).", "r²SCAN single point with band energies, 2 runs (2 atoms, 7×7×7 k-mesh): 3 s (bands at 2 k-points) and 5 s (bands at 72 k-points) on 4 vCPUs (AMD EPYC).", "B3LYP single point (2 atoms, 6×6×6 k-mesh): 5 s on 16 vCPUs (AMD EPYC).", "Together these used 6.6 vCPU-minutes."]}}